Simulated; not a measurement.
{"formula": "Ca2MnAs2", "space_group": "Cmc2_1", "property": "magnetic ground state among collinear orders", "method": {"name": "r²SCAN", "program": "dft", "known_error": "On insulators without a U in our tests, it told rightly whether a magnet has a net moment or is an antiferromagnet in 124 of 135, missed measured ordered moments by 0.4 μB on average, and gave an order to 9 of 22 that really have none. Its competing phases and elements may have used one too. Put on one zero, their energies agreed within 0.13 meV per atom in nine of ten, but about one magnetic run in fifty ended in another state."}, "notes": ["The moments are spins alone, and a site's is that within a sphere whose radius is about 0.4 of its atom's shortest bond."], "caution": "Some of these results are doubtful; see the notes after them.", "structure": {"cell": {"a": 4.225, "b": 15.911, "c": 7.267}, "sites": [["Ca", "4a", 0, 0.0343, 0], ["Ca", "4a", 0, 0.2038, 0.3388], ["Mn", "4a", 0, 0.4058, 0.1506], ["As", "4a", 0, 0.1717, 0.7393], ["As", "4a", 0, 0.4387, 0.7953]], "relaxed_in": "r²SCAN", "starting_structure": "a calculated one from the Alexandria database"}, "values": {"magnetic_order": "antiferromagnetic", "kind_of_order_is_decided_in_this_method": true, "net_moment_μB_per_formula_unit": 0.0, "site_moments_μB": {"Mn": [4.04, -4.04]}, "list_of_orders": [{"order": "the ground state's order (spins opposed in all of the Mn–Mn pairs at 4.26 Å, all at 4.71 Å and half at 6.51 Å)", "energy_meV_per_magnetic_atom": -109}, {"order": "spins opposed in all of the Mn–Mn pairs at 4.26 Å, half at 4.71 Å and half at 6.51 Å", "energy_meV_per_magnetic_atom": -93}, {"order": "spins opposed in all of the Mn–Mn pairs at 4.26 Å, none at 4.71 Å and half at 6.51 Å", "energy_meV_per_magnetic_atom": -79}, {"order": "spins opposed in none of the Mn–Mn pairs at 4.26 Å, all at 4.71 Å and none at 6.51 Å", "energy_meV_per_magnetic_atom": -51}, {"order": "parallel spins", "energy_meV_per_magnetic_atom": 0}]}, "ground_state": {"method": "r²SCAN", "program": "dft", "energy_above_hull_meV_per_atom": 0}, "notes_on_the_results": {"notes": ["By their coarse meshes of k-points, the list's energies can be several meV off.", "Spins are opposed in all of the Mn–Mn pairs at 4.22 Å and in all at 4.71 Å. The spins form alternating (112) layers, 2.7 Å apart.", "This is the lowest state found from eight collinear starts. The list's distances and energies, per Mn, are from rougher runs with fewer k-points, on the structure relaxed from parallel spins. With the two compared states relaxed and with the full k-points, this state lies 113 meV per Mn below parallel spins. The list leaves out further states, from −51 up.", "Without a U, the gap in r²SCAN of a compound with moments on an open d shell can be several times too narrow."]}}